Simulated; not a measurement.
{"formula": "Ag2Rh2TiS6", "space_group": "C2/m", "property": "lattice thermal conductivity", "of": {"temperature_K": 300}, "method": {"name": "harmonic phonons by finite displacements in r²SCAN", "program": "Our DFT code for the forces and phonopy 4.13 for the interpolation, with our own scripts for the force constants and sums", "known_error": "In our tests of r²SCAN, 11 of 136 crystals with a measured structure had an imaginary mode, and in 7 crystals whose lowest mode was at 20i to 73i cm⁻¹, VASP's lay within 9 cm⁻¹ of it."}, "notes": ["Wavevectors q are in the reciprocal axes of the conventional cell.", "The remaining notes are on the crystal's structure and ground state.", "r²SCAN puts Cu's and Ag's filled d levels too high, so such a compound's gap is typically 0.6 to 1.1 eV too narrow, and can close."], "structure": {"cell": {"a": 6.033, "b": 10.196, "c": 7.535, "beta": 117.27}, "sites": [["Ag", "4g", 0, 0.3223, 0], ["Rh", "4h", 0, 0.3323, 0.5], ["Ti", "2c", 0, 0, 0.5], ["S", "4i", 0.4509, 0, 0.7073], ["S", "8j", 0.0588, 0.1723, 0.2987]], "relaxed_in": "r²SCAN", "starting_structure": "a calculated one from the Alexandria database"}, "values": {"conductivity_W_per_m_K": null}, "ground_state": {"method": "r²SCAN", "program": "our DFT code", "energy_above_hull_meV_per_atom": 64, "magnetic_order": "none"}, "notes_on_the_results": {"notes": ["No conductivity was calculated, since the Boltzmann equation needs every phonon to be real.", "There are imaginary modes at 6 of the 6 wavevectors that were calculated. The lowest calculated mode is 174i cm⁻¹ at q = (1/2, 1/2, 1/2). It has 74% of its kinetic energy on Ti and 20% on S. Ti moves furthest. So the crystal would distort at 0 K, unless zero-point motion prevents it. Heat can make such a structure stable, which harmonic phonons can't show."]}, "run_times": {"this_property": ["Our DFT code, r²SCAN single point, 90 runs: from 10 s (11 atoms, 288 k-points) to 2.2 min (22 atoms, 144 k-points) on 16 vCPUs, summing to 49 min.", "Our DFT code, r²SCAN DFPT permittivity and Born charges with their ground state (11 atoms, 108 k-points, further k-points of its own for the field's response): 54 s on 16 vCPUs (AMD EPYC).", "phonopy, phonon spectrum and thermal properties from given force constants (11 atoms): 4 s on 4 vCPUs (AMD EPYC).", "phonopy, phonon density of states from given force constants (11 atoms): 3 s on 4 vCPUs (AMD EPYC).", "Together these used 13 vCPU-hours."]}}